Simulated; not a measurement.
{"formula": "MgHgCd2S4", "space_group": "I-42m", "property": "point defect", "of": {"defect": "Cd on Mg's site"}, "method": {"name": "HSE06 supercell at one k-point, with the atoms held where r²SCAN+rVV10 left them after a search in PBEsol, and corrected for its size", "program": "VASP 6.6.1, with our DFT code for the band gap and the permittivities, and pydefect 0.10.1 for the correction", "known_error": "This sort of defect wasn't checked systematically, but donors' levels deeper than 0.1 eV were 0.3 eV from measured ones on average, and anion vacancies' 0.5 eV."}, "notes": ["Charges from +2 to −2 were calculated, in a supercell of 48 atoms whose images lie 10.9 Å apart. There, at one mean-value k-point, away from Γ, VASP relaxed 14 defect structures with PBEsol, and then, with r²SCAN+rVV10, the best at each charge that the defect held. A relaxation stops, often at its first step in the second functional, once it is predicted to gain under 4 meV more in the first or 8 meV in the second, and that gain is counted. One that runs out of steps may have up to 50 meV left. The size correction (after Kumagai and Oba) uses a static permittivity of 9.7 to 10.7 by axis.", "VASP then ran HSE06 on three of the defect's structures and on the perfect cell, with the atoms held. Those are the states that were stable in r²SCAN or might become so, and the hybrid hasn't tested any other charge. The valence-band top is the perfect cell's highest level, moved by r²SCAN's step from its k-point to the true top, and the gap of 2.2 eV is HSE06's by our DFT code. These values leave out spin–orbit coupling, which hardly changes the ground state's gap.", "An electron that might trap itself beside it wasn't sought. This Cd has no valence electron left to give once the defect's charge is 0, so at +2 the further holes are on the host's atoms, some of which may have formed a new bond. Only the nearest neighbours are listed, so longer bonds may be left out.", "The remaining notes are on the crystal's structure and ground state.", "The gap in r²SCAN+rVV10 is typically 20 to 30% too narrow, by our tests."], "caution": "Some of these results are doubtful; see the notes after them.", "values": {"host_band_gap_eV": 2.21, "stable_charges": [2, 0], "transition_levels": [{"charges": "+2/0", "above_valence_band_eV": 0.18, "below_conduction_band_eV": 2.03}]}, "structure": {"cell": {"a": 5.8, "c": 11.644}, "sites": [["Mg", "2a", 0, 0, 0], ["Hg", "2b", 0, 0, 0.5], ["Cd", "4d", 0, 0.5, 0.25], ["S", "8i", 0.2409, 0.2409, 0.1227]], "relaxed_in": "r²SCAN+rVV10", "starting_structure": "a calculated one from the Alexandria database"}, "ground_state": {"method": "r²SCAN+rVV10", "program": "our DFT code", "energy_above_hull_meV_per_atom": 29, "magnetic_order": "none"}, "notes_on_the_results": {"notes": ["As the Fermi level rises through the gap, the defect's charge goes from +2 to 0. (+2/0) lies 0.18 eV above the valence-band top and 2.03 eV below the conduction-band bottom. It takes more than one electron at once (negative U), and there the charge +1 lies 0.37 eV higher. No negative state was found to be stable in the gap.", "Counting from the valence-band top, the study from r²SCAN+rVV10's energies, in the same gap, has (+2/0) at 0.06 eV.", "At a charge of 0, it has 4 S at 2.54 Å, where Mg had 4 S at 2.44 Å. At a charge of +2, it has 4 S at 2.43 to 2.67 Å, where Mg had 4 S at 2.44 Å, and lies 0.6 Å off the site, and 2 S atoms have moved 1.0 Å off their sites.", "That near the valence-band top, and at so high a charge, (+2/0) may not lie in the gap at all, given the error of the correction for the cell's size."]}, "run_times": {"this_property": ["Our DFT code, r²SCAN single point, 2 runs (8 atoms): 6 s (75 k-points) and 14 s (200 k-points) on 4 vCPUs (Intel Xeon 6975P-C).", "Our DFT code, r²SCAN single point with band energies, 3 runs (8 atoms): from 8 s (75 k-points, bands at 3 k-points) to 12 s (75 k-points, bands at 49 k-points) on 4 vCPUs, summing to 30 s.", "Our DFT code, HSE06 single point (8 atoms, 75 k-points): 26 s on 16 vCPUs (AMD EPYC).", "Our DFT code, r²SCAN DFPT Γ-point phonons, permittivity and Born charges with their ground state (8 atoms, 75 k-points, further k-points of its own for the field's response): 33 s on 16 vCPUs (AMD EPYC).", "pydefect, finite-size charge corrections, 18 runs: 2 to 5 s each on 4 vCPUs, summing to 44 s.", "Its runs, timed or not, include those on the perfect crystal, and the semilocal search for the defect's structures."]}}